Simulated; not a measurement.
{"formula": "Ba3Th2PuN6", "space_group": "C2/m", "property": "band gap", "method": {"name": "HSE06, without phonons or spin–orbit coupling", "program": "dft", "known_error": "We have no test on such magnets, and in our tests on four magnetic dioxides of actinides HSE06 missed the measured gap by 0.3 eV on average."}, "notes": ["HSE06 with spin–orbit coupling isn't set up here for magnets.", "Spin–orbit coupling, which is left out, splits a partly filled f shell, and may change this gap markedly.", "Coordinates of k are in the reciprocal axes of the conventional cell.", "The remaining notes are on the crystal's structure and ground state.", "A partly filled 5f shell has several states in r²SCAN, and a calculation can end in one that is up to 0.1 eV per atom above the lowest, with another gap and another ranking of the magnetic orders. In our tests, r²SCAN's volumes for metals with moments on plutonium ran from 6% too small to 10% too large.", "The ground state's moments on plutonium are the spins alone, without the orbital moments that spin–orbit coupling brings. The real moments on plutonium, and their order, may be quite different, and in many such metals they vanish.", "DFT can miss strong correlation in the 5f bands of plutonium, so the real states at the Fermi level may be quite different.", "r²SCAN can give a metal moments that are too large, or that the real one lacks, and can choose the wrong order."], "caution": "The crystal's structure or ground state is in some doubt; see the notes after the results.", "structure": {"cell": {"a": 6.462, "b": 11.187, "c": 6.752, "beta": 108.54}, "sites": [["Ba", "2a", 0, 0, 0], ["Ba", "4g", 0, 0.337, 0], ["Th", "4h", 0, 0.1669, 0.5], ["Pu", "2d", 0, 0.5, 0.5], ["N", "4i", 0.2389, 0, 0.6925], ["N", "8j", 0.225, 0.3385, 0.691]], "relaxed_in": "r²SCAN", "starting_structure": "a calculated one from the Alexandria database"}, "values": {"band_gap_eV": 0.77, "gap_type": "direct", "valence_top_at": "zone-boundary point k = (0.5, 0.5, −0.5)", "conduction_bottom_at": "zone-boundary point k = (0.5, 0.5, −0.5)", "least_direct_gap_eV": 0.77, "band_gap_with_spin_orbit_eV": null}, "ground_state": {"method": "r²SCAN", "program": "dft", "energy_above_hull_meV_per_atom": 47, "band_gap_eV": 0.0, "band_gap_with_spin_orbit_eV": 0.0, "magnetic_order": "ferromagnetic", "kind_of_order_is_decided_in_this_method": false}, "notes_on_the_results": {"notes": ["Both edges belong to the majority spin.", "The structure was relaxed as a metal's, since r²SCAN leaves it no gap.", "The remaining notes are on the crystal's structure and ground state.", "The magnetic order is undecided, since the lowest states are too close to rank with confidence.", "The gap depends on the order: in r²SCAN and on the same k-points, another state, with opposed spins and no net moment, has a gap of 0.26 eV.", "The ground state's bands, in r²SCAN, touch or overlap only slightly, and that functional can close a real gap.", "Spin–orbit coupling takes the ground state's density of states at the Fermi level from 0.01 to 0.04 per eV per atom."]}, "run_times": {"this_property": ["HSE06 single point with band energies, 3 runs (12 atoms, 84 k-points, spin-polarised): from 11 min (bands at 5 k-points) to 17 min (bands at 7 k-points) on 16 vCPUs (Intel Xeon), summing to 40 min.", "PBEsol+U single point, 2 runs (12 atoms, 18 k-points, spin-polarised): 10 to 18 s each on 4 vCPUs.", "PBEsol+U search for the lowest filling of the orbitals (12 atoms, 18 k-points, spin-polarised, light settings): 65 s on 4 vCPUs (Intel Xeon).", "Together these used 11 vCPU-hours."]}}